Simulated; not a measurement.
{"formula": "MnBi", "space_group": "P6_3/mmc", "property": "magnetocrystalline anisotropy and orbital moments", "method": {"name": "r²SCAN with spin–orbit coupling, in the projected form, by second variation, summed by tetrahedra", "program": "dft", "known_error": "On 20 ferromagnetic metals in our tests, given their measured structures and orders, it had the measured easy direction for 16 and the anisotropy constant within a factor of two for 10, but another order can reverse its sign. r²SCAN has no unique form for spins that can tilt. On 60 random magnets with small cells, in the DFT code but with smearing, older PAW data and coarser k-meshes, the spin–orbit part in its multicollinear form, which we trust less, differed from the projected form's by a median of 21%, and had the other sign for 6. In the projected form, second variation came within 10% of self-consistent runs for 56 of the 58 of those that had both."}, "notes": ["The anisotropy field is 2K/M, the magnetic hardness is √(K/μ₀M²), and the bound on the energy product is for a coercivity as large as that field.", "With so heavy an element, second variation can be a third off a self-consistent result.", "The anisotropy is for 0 K, and includes the dipolar energy. We haven't tested the orbital moments against measurements.", "The remaining notes are on the crystal's structure and ground state.", "r²SCAN can give a metal moments that are too large, or that the real one lacks, and can choose the wrong order.", "r²SCAN's large moments on Mn made several metals' volumes over 5% too large in our tests."], "structure": {"cell": {"a": 4.305, "c": 6.062}, "sites": [["Mn", "2a", 0, 0, 0], ["Bi", "2c", "1/3", "2/3", 0.25]], "relaxed_in": "r²SCAN", "starting_structure": "a measured one from the Crystallography Open Database"}, "values": {"anisotropy_constant_MJ_per_m3": 2.04, "anisotropy_energy_meV_per_magnetic_atom": 0.62, "easy_axis": "c", "direction_is_clear_of_the_k_point_error": true, "anisotropy_field_T": 5.4, "magnetic_hardness_parameter": 1.69, "bound_on_the_energy_product_kJ_per_m3": 179, "spin_magnetisation_T": 0.95, "orbital_moments_μB": {"spins along c": {"Mn": 0.058, "Bi": 0.055}, "spins along a": {"Mn": 0.092, "Bi": 0.067}}}, "measured": ["The measured direction of the moments is in the basal plane, though along c near room temperature, at 5 K, by magnetisation measurements, on a single crystal (McGuire et al., arXiv:1411.2448, 2014).", "The measured magnetocrystalline anisotropy constant is −0.2 MJ/m³, near 0 K (quoted by Shanavas et al., Scientific Reports, 2014).", "A measured direction is that of the real order, which may not be the calculated one, and can change with temperature.", "Measured: magnetic anisotropy constant 0.9 MJ/m³ (NiAs type).", "Measured: magnetic anisotropy constant 0.91 MJ/m³ (hexagonal, 298 K).", "Measured: magnetic anisotropy constant 1.16 MJ/m³ (K1).", "Measured: saturation magnetisation 0.754 T (298 K).", "Measured: saturation magnetisation 0.848 T (0 K).", "Measured: saturation magnetisation 0.779 T (298 K)."], "ground_state": {"method": "r²SCAN", "program": "dft", "energy_above_hull_meV_per_atom": 0, "magnetic_order": "ferromagnetic"}, "notes_on_the_results": {"notes": ["Spin–orbit coupling is added to the collinear state by second variation. In r²SCAN the spin moments within atomic spheres are Mn 4.14, Bi −0.17 μB.", "The easy axis is c. Spins at right angles to it, along a, cost 0.62 meV per magnetic atom more, so K = 2.04 MJ/m³, to within about 0.35 from the k-points and how they are summed.", "In meV per magnetic atom, the energy along a less that along c is made of +0.64 from spin–orbit coupling in second variation with smearing, −0.08 from removing the smearing and +0.06 from the dipolar fields between the atoms (without a sample's shape). Half the change in each element's spin–orbit energy is Mn −0.21, Bi +0.00. That splits what two elements cause together equally between them, and would add up to the first part if second order were exact. Here the shares add up to −0.21, which is far from it, so they are at best a rough guide to which element causes the anisotropy.", "Orbital moments are means over a site's atoms, projected on orthogonalised (Löwdin) atomic orbitals, in second variation, and positive where parallel to the atom's spin.", "The dipolar part is summed over the spin density of the run without spin–orbit coupling. It leaves out each atom's field on itself, taking an atom to be all the points that lie nearest to it.", "In its projected form, r²SCAN sees the spin density only along the direction that is being tested, so a tilt of the spins away from that direction has no exchange field.", "By the DFT code's own check, second variation's spin–orbit part may be off even in sign, through terms of higher order in the coupling or too coarse a k-mesh.", "The finest k-mesh has 13,122 points. The directions' energies are summed on it by tetrahedra, which have no smearing but converge more slowly with the k-mesh. The density, the spin and orbital moments and the elements' shares have a Gaussian smearing of 0.1 eV. The PAW data and the cutoff, of 528 eV, are the defaults of the DFT code."]}, "run_times": {"this_property": ["r²SCAN single point (4 atoms, 486 k-points, spin-polarised): 13 s on 4 vCPUs (Intel Xeon).", "NumPy and SciPy, dipolar sum over the spin density: 2 s on 4 vCPUs (Intel Xeon).", "r²SCAN single point with force-theorem magnetic anisotropy, continued from the converged state, 2 runs (4 atoms, 486 k-points, spin-polarised): 1.7 min (3,888-point k-mesh for the non-self-consistent bands) and 3.1 min (13,122-point k-mesh for the non-self-consistent bands) on 4 vCPUs (Intel Xeon).", "Together these used 20 vCPU-minutes."]}}